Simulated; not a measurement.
{"formula": "Co4NiGa5", "space_group": "P4/mmm", "property": "magnetic moments under pressure", "method": {"name": "r²SCAN, from cells of slightly less and more volume with the shape and atoms relaxed, at 0 K", "program": "dft", "known_error": "In our tests of r²SCAN on three strongly magnetic metals, the net moment's fall with pressure was within 12% of the measured one in two of them, but three times too small in YFe₂, and in 29 crystals whose d ln m/d ln V was 1 or more, another meta-GGA found no magnetic order in half, and typically differed by a factor of two in the rest."}, "notes": ["The remaining notes are on the crystal's structure and ground state.", "r²SCAN puts the magnetic metals Cr, Fe and Co too low in energy beside many of their compounds, so one that has been made can seem unstable, most of all where that element is among its competing phases.", "r²SCAN can give a metal moments that are too large, or that the real one lacks, and can choose the wrong order."], "caution": "The crystal's structure or ground state is in some doubt; see the notes after the results.", "values": {"log_moment_slope_with_log_volume": 2.28, "hydrostatic_bulk_modulus_GPa": 179}, "structure": {"cell": {"a": 2.862, "c": 14.33}, "sites": [["Co", "2g", 0, 0, 0.1991], ["Co", "2g", 0, 0, 0.3999], ["Ni", "1a", 0, 0, 0], ["Ga", "1d", 0.5, 0.5, 0.5], ["Ga", "2h", 0.5, 0.5, 0.1013], ["Ga", "2h", 0.5, 0.5, 0.3007]], "relaxed_in": "r²SCAN", "starting_structure": "a calculated one from the Alexandria database"}, "ground_state": {"method": "r²SCAN", "program": "dft", "energy_above_hull_meV_per_atom": 16, "magnetic_order": "antiferromagnetic"}, "notes_on_the_results": {"notes": ["With 2% less and more volume (steps of 0.02 in ln V), and the shape and atoms relaxed, in the same magnetic order, the pressure changes by +3.76 and −3.41 GPa, which is a bulk modulus of 179 GPa. Each 1% of volume changes a by 0.33% and c by 0.34%.", "The integral of the spin density's size, which is 0.40 μB per atom, changes by −4.51% when squeezed and by +4.60% when stretched, so d ln m/d ln V is 2.28.", "The remaining notes are on the crystal's structure and ground state.", "In its magnetic order, a distortion strains the crystal by up to 1.7%, which is averaged out in the structure that is given."]}, "run_times": {"this_property": ["r²SCAN relaxation in a fixed cell, 6 runs (20 atoms, 420 k-points, spin-polarised): from 28 s (1 step) to 62 s (4 steps) on 16 vCPUs (AMD EPYC), summing to 4.8 min."]}}